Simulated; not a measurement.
{"formula": "Ru2Ge3", "space_group": "Pbcn", "property": "Seebeck coefficient against doping and temperature", "of": {"carriers": "holes"}, "method": {"name": "Boltzmann equation at a constant relaxation time, on HSE06's bands without spin–orbit coupling", "program": "The DFT code and BoltzTraP2 26.3.1", "known_error": "In our tests on 16 doped crystals with gaps under 1 eV in r²SCAN, it missed 66 measured coefficients by 20 μV/K in the median, and nine in ten by under 70. Those tests were with spin–orbit coupling. Our tests had bands that were fitted to HSE06's levels at fewer k-points. Our checks add no k-points between the lines that a note describes, so a value can occasionally be off by several times what they show, above all where many bands cross near an edge, as in a supercell."}, "notes": ["In an intermetallic compound of a transition metal, HSE06 can make the gap far too wide.", "Each mass is that of one parabolic band with as many holes and the same conductivity or Seebeck coefficient. Those are of the holes alone, and count the undoped crystal's own among them.", "The values without an axis are for grains of all orientations side by side.", "While one sign of carrier conducts, the coefficient depends on how the relaxation time changes with energy, and not on its length. The second set of values has scattering in proportion to the density of states, which in doped crystals missed measurements by more, nearly always falling short, and sometimes had the wrong sign.", "The highest power factor is sought among the dopings of 10¹⁷ to 10²¹ per cm³ that give the coefficient the carriers' own sign, and leave the Fermi level within 0.5 eV of the gap.", "Doping only moves the Fermi level in the static crystal's bands, which is crude at 10²¹ per cm³. Phonon drag and polarons are left out, and whether the crystal can be so doped or so heated isn't calculated.", "The remaining notes are on the crystal's structure and ground state.", "In an intermetallic compound, boride, carbide or silicide of a transition metal, the gap in r²SCAN can be too wide as well as too narrow."], "caution": "Some of these results are doubtful; see the notes after them.", "structure": {"cell": {"a": 11.462, "b": 9.248, "c": 5.726}, "sites": [["Ru", "4c", 0, 0.0434, 0.25], ["Ru", "4c", 0, 0.5741, 0.25], ["Ru", "8d", 0.2462, 0.1877, 0.2414], ["Ge", "8d", 0.074, 0.2158, 0.9591], ["Ge", "8d", 0.1344, 0.3989, 0.4025], ["Ge", "8d", 0.1749, 0.0666, 0.5878]], "relaxed_in": "r²SCAN", "starting_structure": "a calculated one from the Materials Project"}, "values": {"net_doping_per_cm3": [1e+18, 1e+19, 1e+20, 1e+21], "seebeck_coefficient_microvolt_per_K": {"300 K": [321, 142, 39, null], "600 K": [412, 221, 77, null], "900 K": [427, 276, 115, null]}, "seebeck_coefficient_with_scattering_by_density_of_states_microvolt_per_K": {"300 K": [275, 102, 15, null], "600 K": [359, 170, 32, null], "900 K": [394, 217, 55, null]}, "seebeck_coefficient_by_axis_microvolt_per_K": {"a": {"300 K": [322, 142, 40, null], "600 K": [413, 223, 78, null], "900 K": [429, 279, 120, null]}, "b": {"300 K": [321, 142, 39, null], "600 K": [411, 221, 76, null], "900 K": [447, 274, 112, null]}, "c": {"300 K": [322, 142, 39, null], "600 K": [412, 221, 75, null], "900 K": [362, 276, 118, null]}}, "conductivity_over_relaxation_time_1e18_per_ohm_m_s": {"300 K": [0.12, 1.2, 9.3, null], "600 K": [0.11, 1.1, 8.9, null], "900 K": [0.12, 0.97, 7.8, null]}, "conductivity_over_relaxation_time_by_axis_1e18_per_ohm_m_s": {"a": {"300 K": [0.086, 0.83, 6.9, null], "600 K": [0.08, 0.79, 6.6, null], "900 K": [0.089, 0.71, 5.8, null]}, "b": {"300 K": [0.21, 2.0, 16, null], "600 K": [0.19, 1.9, 16, null], "900 K": [0.21, 1.7, 13, null]}, "c": {"300 K": [0.062, 0.6, 4.9, null], "600 K": [0.058, 0.56, 4.6, null], "900 K": [0.066, 0.5, 4.0, null]}}, "undoped_seebeck_coefficient_microvolt_per_K": {"600 K": 581, "900 K": 389}, "undoped_seebeck_coefficient_with_scattering_by_density_of_states_microvolt_per_K": {"600 K": 711, "900 K": 466}, "undoped_seebeck_coefficient_by_axis_microvolt_per_K": {"a": {"600 K": 579, "900 K": 386}, "b": {"600 K": 740, "900 K": 499}, "c": {"600 K": 203, "900 K": 125}}, "undoped_conductivity_over_relaxation_time_1e18_per_ohm_m_s": {"600 K": 0.0019, "900 K": 0.055}, "undoped_conductivity_over_relaxation_time_by_axis_1e18_per_ohm_m_s": {"a": {"600 K": 0.0014, "900 K": 0.041}, "b": {"600 K": 0.0031, "900 K": 0.089}, "c": {"600 K": 0.0013, "900 K": 0.037}}, "undoped_carriers_of_each_sign_per_cm3": {"600 K": 1.6e+16, "900 K": 5e+17}, "fermi_level_below_the_valence_band_top_eV": {"300 K": [-0.03, 0.05, 0.26, null], "600 K": [-0.12, 0.02, 0.25, null], "900 K": [-0.22, -0.04, 0.21, null]}, "conductivity_mass_in_electron_masses": {"300 K": [0.24, 0.24, 0.3, null], "600 K": [0.25, 0.26, 0.32, null], "900 K": [0.29, 0.29, 0.36, null]}, "seebeck_mass_in_electron_masses": {"300 K": [0.26, 0.26, 0.28, null], "600 K": [0.27, 0.27, 0.29, null], "900 K": [0.28, 0.28, 0.31, null]}, "highest_power_factor_over_relaxation_time_1e10_W_per_m_K2_s": {"300 K": 2.3, "600 K": 6.2, "900 K": 11}, "doping_at_that_power_factor_per_cm3": {"300 K": 1e+19, "600 K": 3e+19, "900 K": 6e+19}, "seebeck_coefficient_at_that_power_factor_microvolt_per_K": {"300 K": 137, "600 K": 141, "900 K": 146}, "gap_of_these_bands_eV": 0.87}, "ground_state": {"method": "r²SCAN", "program": "dft", "energy_above_hull_meV_per_atom": 0, "magnetic_order": "none"}, "notes_on_the_results": {"notes": ["HSE06's levels were calculated at every k-point. A rough fit to them, from r²SCAN's bands, served only to choose the first of those k-points.", "The bands have a gap of 0.87 eV, against a gap of 0.53 eV in r²SCAN. HSE06 was made self-consistent on a thin k-mesh, which can widen a narrow gap by about 0.05 eV.", "Within 0.3 eV of their top, the valence bands have maxima at Γ (one valley).", "These bands leave out spin–orbit coupling, which in so large a cell could need more than the 108 GiB of memory that we gave a run. It would change the coefficient wherever it splits or moves a band's edge. In the DFT code's r²SCAN, the bands have a gap of 0.53 eV with it, and a gap of 0.53 eV without.", "The sums count the calculated bands' states within 1.2 eV of the band edges, with BoltzTraP2's limit on the Fermi function's argument (fd._FD_XMAX) set to 60. For the second set, our script finds the mean squared velocity at each energy in bins of 0.005 meV, on up to eight randomly shifted k-meshes.", "BoltzTraP2 interpolated the bands from 219 k-points that symmetry leaves distinct, and misses further points near the edges by about 3 meV. The crystal's lattice planes lie up to 11.5 Å apart, so each k-point near a band edge was put on a line of 12 across the zone, at right angles to those planes. As a check, the sums were repeated with lines of half as many, and with a Fourier series that is smoother from one line to the next, each time with other random shifts. That changes the given tables of Seebeck coefficients and conductivities by 3% or less, with a coefficient's size taken as at least 86 μV/K and at most 500.", "The undoped crystal's own electrons and holes change the coefficient by 10 μV/K or more up to 10¹⁸ per cm³ at 900 K, and the second set's often at heavier doping and lower temperature too. Those values hang on the gap, and on giving electrons and holes the same relaxation time.", "The undoped values hang on the gap, and the coefficient above all on the assumption that electrons and holes have the same relaxation time. At 600 K they hold only for a perfect crystal, since a real one's defects can outnumber so few carriers. At 300 K so few carriers cross the gap that they aren't given.", "A null Seebeck coefficient at one doping is where the Fermi level would lie over 0.5 eV beyond the gap, which wasn't calculated."]}, "run_times": {"this_property": ["r²SCAN single point with band energies, 7 runs (40 atoms, 36 k-points): from 18 s (bands at 5 k-points) to 38 s (bands at 37 k-points) on 16 vCPUs (AMD EPYC), summing to 3.2 min.", "Gaussian-process model of a hybrid's correction to the bands, 4 runs: 1 to 3 s each on 4 vCPUs (AMD EPYC), summing to 8 s.", "HSE06 single point with band energies, 7 runs (40 atoms, 8 k-points, bands at 6 k-points, light settings): 34 to 40 s each on 32 vCPUs (AMD EPYC), summing to 4.3 min.", "HSE06 single point with band energies, 15 runs (40 atoms, 8 k-points, light settings): from 80 s (bands at 18 k-points) to 8.5 min (bands at 17 k-points) on 32 vCPUs (Intel Xeon), summing to 48 min.", "BoltzTraP2, band interpolation and Boltzmann transport, 3 runs (40 atoms, 27 bands): from 10 s (219 irreducible k-points) to 12 s (154 irreducible k-points) on 4 vCPUs (Intel Xeon), summing to 33 s.", "BoltzTraP2, band interpolation and search for valleys (40 atoms, 27 bands, 109 irreducible k-points): 2 s on 4 vCPUs (Intel Xeon).", "Together these used 29 vCPU-hours."]}}